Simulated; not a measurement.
{"formula": "Ba3As2", "space_group": "I-42d", "property": "relaxed structure and formation energy", "method": {"name": "r²SCAN+rVV10", "program": "dft"}, "notes": ["A learned potential took the relaxation's first steps, and DFT finished it. No distortion of lower symmetry was looked for, except any that an order of spins or orbitals brings, so the crystal may be unstable against one.", "The hull is built from a list of measured and predicted phases of these elements, in the same method. Most of those were relaxed by a learned potential and then loosely by DFT, which in a few left the potential's cell as it was.", "A label such as Ba1 counts that element's sites, in the structure's order.", "The formation energy is relative to bcc Ba and grey As."], "caution": "Some of these results are doubtful; see the notes after them.", "values": {"formation_energy_eV_per_atom": -1.353, "energy_above_hull_meV_per_atom": 0, "cohesive_energy_eV_per_atom": 3.91, "band_gap_eV": 0.28, "density_g_per_cm3": 5.03, "volume_Å3_per_atom": 37.12, "magnetic_order": "none", "dimensions_of_bonding": 3, "is_polar": false, "nearest_neighbours_Å": {"Ba–As": 3.19}, "neighbours": {"Ba1": "6 As at 3.26 to 3.86 Å and 2 Ba at 3.78 Å [BaAs₆ octahedron, uneven bonds, angles 80 to 109°]", "Ba2": "5 As at 3.19 to 3.62 Å", "Ba3": "5 As at 3.31 to 3.57 Å", "As1": "8 Ba at 3.26 to 3.57 Å", "As2": "8 Ba at 3.30 to 3.66 Å", "As3": "8 Ba at 3.19 to 3.86 Å"}, "shortest_distances_of_other_pairs_Å": {"Ba–Ba": 3.63}, "lowest_mixture_of_other_formulas": [{"formula": "Ba20As13", "space_group": "Fdd2", "share_of_atoms": 0.88, "formation_energy_eV_per_atom": -1.345, "structure_is_from": "the Materials Project"}, {"formula": "Ba5As4", "space_group": "Cmce", "share_of_atoms": 0.12, "formation_energy_eV_per_atom": -1.375, "structure_is_by_analogy": true}], "energy_above_that_mixture_meV_per_atom": -5}, "measured": ["Measured on Ba3As2 (phase not stated): density 4.1 g/cm³ (288 K)."], "structure": {"cell": {"a": 9.971, "c": 29.869}, "sites": [["Ba", "16e", 0.0645, 0.1852, 0.0655], ["Ba", "16e", 0.0701, 0.1879, 0.3912], ["Ba", "16e", 0.0846, 0.1614, 0.7321], ["As", "8c", 0, 0, 0.1652], ["As", "8d", 0.3787, 0.25, 0.125], ["As", "16e", 0.139, 0.2407, 0.2885]], "relaxed_in": "r²SCAN+rVV10", "before_relaxation": {"source": "a guess, made by putting other elements into another crystal's structure, and relaxing or resizing it with learned potentials", "space_group": "I-42d", "cell": {"a": 10.027, "c": 30.11}, "sites": [["Ba", "16e", 0.0645, 0.1861, 0.065], ["Ba", "16e", 0.0685, 0.1891, 0.3912], ["Ba", "16e", 0.0799, 0.1659, 0.7314], ["As", "8c", 0, 0, 0.1657], ["As", "8d", 0.3777, 0.25, 0.125], ["As", "16e", 0.137, 0.2424, 0.2889]]}}, "notes_on_the_results": {"notes": ["Through its 6 As, Ba1 shares faces with 5 Ba, edges with 6 Ba, and corners with 15 Ba (Ba–As–Ba 126 to 168°). Through its 5 As, Ba2 shares faces with 2 Ba, edges with 8 Ba, and corners with 13 Ba (Ba–As–Ba 98 to 157°). Through its 5 As, Ba3 shares faces with 3 Ba, edges with 5 Ba, and corners with 16 Ba (Ba–As–Ba 98 to 168°).", "An estimate puts this formula's other structure higher. It rests on a stored DFT result in the DFT code's r²SCAN, shifted by a fit to the scale of the DFT code's r²SCAN+rVV10. Only the shift depends on a structure that a learned potential relaxed. The nearest is in space group Ia-3, and is estimated to lie about 55 meV per atom higher.", "The relaxed crystal is itself among the listed phases, one built by analogy with a form of Ba₃P₂.", "No moments survive from a start with parallel spins.", "Whether the band gap is direct is left open, since the calculated cell is nearly 3 copies of a smaller one, whose bands it folds together.", "In r²SCAN+rVV10, a gap as narrow as this crystal's is often half the real one, or less."], "on_the_method": {"known_error": "On compounds with a large volume per atom in our tests, it missed measured formation enthalpies by 0.06 eV per atom and volumes by 1.7% on average. Its competing phases and elements may have used any of our builds. Put on one zero, their energies agreed within 0.13 meV per atom in nine of ten, but about one magnetic run in fifty ended in another state."}}, "run_times": {"relaxation_and_ground_state": ["The learned potential PET-MAD, first guess at the structure, which DFT may not use (40 atoms): 11 s on 4 vCPUs (Intel Xeon).", "r²SCAN+rVV10 single point, 2 runs (40 atoms, 9 k-points, spin-polarised): 16 s (light settings) and 23 s on 16 vCPUs (AMD EPYC).", "r²SCAN+rVV10 single point (40 atoms, 9 k-points, light settings): 35 s on 4 vCPUs (Intel Xeon).", "r²SCAN+rVV10 relaxation, 2 runs (40 atoms): 25 s (32 k-points, 2 steps) and 31 s (16 k-points, 6 steps) on 16 vCPUs (AMD EPYC).", "r²SCAN+rVV10 single point with band energies, 2 runs (40 atoms, 32 k-points): 18 s (bands at 3 k-points) and 51 s (bands at 29 k-points) on 16 vCPUs (AMD EPYC).", "Together these used 47 vCPU-minutes."]}}